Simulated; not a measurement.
{"series": "Guests in place of Al at 0.0 and 4.4 Å in IrAl(110)", "what_changes": "the guest", "about": "These values are gathered from the members' own records, and the series may have further members that aren't given here. A pair of members is compared in the methods that have both. The methods disagree on it if two put it in opposite orders, each by more than any stated margin, and it's otherwise too close to tell if one is within that margin. Signs are counted likewise. A percentage is null where the mean size is within the margin. Agreement between methods doesn't show that they're right.", "quantities": [{"quantity": "the formation energy at the inner site, in eV", "methods_and_checks": ["Plane-wave PAW DFT in VASP 6.6.1, with its usual datasets at 450 eV. rev-vdW-DF2 made the structures, from the proposals of the learned potential PET-MAD. RPBE, BEEF-vdW and r²SCAN+rVV10 are single points on those, with all lengths scaled to each one's own lattice. The face is an ideal one, in a small cell with no other defect, and energies are electronic unless they say otherwise. The outer site is that element's outermost, and the inner one the deepest that was calculated on the same sublattice, each with its depth under the face's outermost atoms. B, C, N, O, P, S, the halogens, Ga, As, In and Sb are counted from their hydrides less H2, H from H2, Mn from its free atom, and the rest from their solids. Our check against measurements, mostly quoted ones, had only lone atoms in pure metals, with no halogen and only two on a lattice site. It added the interstitials' zero-point energies. For the deepest H's energy against the enthalpy of solution in the bulk, in 14 cases (H), rev-vdW-DF2 was off by a mean 0.11 eV (24% of their mean size), and by 21% in the changes between them, which met our mark. The first figure is 42% in RPBE, 52% in BEEF-vdW and 23% in r²SCAN+rVV10. For the face's state against the deepest, beside the enthalpy of segregation, in 15 cases (C, S, Si and H), rev-vdW-DF2 was off by a mean 0.29 eV (23% of their mean size), and by 56% in the changes between them, which missed our mark. The first figure is 25% in RPBE, 25% in BEEF-vdW and 30% in r²SCAN+rVV10. Those on a lattice site were off by 0.70 eV (50%) and 0.75 eV (79%), against measurements that we had marked beforehand as weak."], "members": [{"member": "H", "note": "At 0.0 Å the guest lies 1.6 Å off the site, at the side of the vacancy, whose own cost these energies include. At 4.4 Å the guest lies 1.0 Å off the site, at the side of the vacancy, whose own cost these energies include.", "rev-vdW-DF2": 2.8, "RPBE": 2.79, "BEEF-vdW": 2.91, "r²SCAN+rVV10": 2.93}, {"member": "N", "note": "At 0.0 Å the guest lies 1.5 Å off the site, beside or over the vacancy, rather than in it. At 4.4 Å the guest lies 1.6 Å off the site, beside or over the vacancy, rather than in it. The state at 0.0 Å isn't the lowest that was found. A structure with the guest over 2.4 Å from the site lies 0.13 eV lower, in rev-vdW-DF2 on the structures' mesh, and such structures weren't sought for themselves.", "rev-vdW-DF2": 5.96, "RPBE": 6.34, "BEEF-vdW": 6.13, "r²SCAN+rVV10": 6.48}, {"member": "O", "note": "At 0.0 Å the guest lies 1.7 Å off the site, beside or over the vacancy, rather than in it. At 4.4 Å the guest lies 2.4 Å off the site, beside or over the vacancy, rather than in it. The state at 2.2 Å isn't the lowest that was found. A structure with the guest over 2.4 Å from the site lies 2.72 eV lower, in rev-vdW-DF2 on the structures' mesh, and such structures weren't sought for themselves. The state at 4.4 Å has a whole plane of the film shifted sideways by 0.3 Å, so its energy may depend on the slab's size.", "rev-vdW-DF2": 5.65, "RPBE": 6.0, "BEEF-vdW": 5.74, "r²SCAN+rVV10": 6.07}, {"member": "F", "note": "At 0.0 Å the guest lies 2.3 Å off the site, beside or over the vacancy, rather than in it. The state at 2.2 Å isn't the lowest that was found. A structure with the guest over 2.4 Å from the site lies 3.06 eV lower, in rev-vdW-DF2 on the structures' mesh, and such structures weren't sought for themselves.", "rev-vdW-DF2": 5.72, "RPBE": 6.09, "BEEF-vdW": 5.67, "r²SCAN+rVV10": 6.18}, {"member": "Mg"}, {"member": "Si"}, {"member": "P", "rev-vdW-DF2": 2.43, "RPBE": 2.87, "BEEF-vdW": 2.63, "r²SCAN+rVV10": 2.92}, {"member": "S", "note": "At 0.0 Å the guest lies 1.4 Å off the site, beside or over the vacancy, rather than in it.", "rev-vdW-DF2": 4.07, "RPBE": 4.65, "BEEF-vdW": 4.38, "r²SCAN+rVV10": 4.86}, {"member": "Cl", "note": "At 0.0 Å the guest lies 1.7 Å off the site, beside or over the vacancy, rather than in it.", "rev-vdW-DF2": 6.91, "RPBE": 7.58, "BEEF-vdW": 7.27, "r²SCAN+rVV10": 7.9}, {"member": "Sc", "RPBE": 0.07, "BEEF-vdW": -0.04, "r²SCAN+rVV10": 0.06}, {"member": "Ti", "rev-vdW-DF2": -0.04, "RPBE": 0.01, "BEEF-vdW": 0.05, "r²SCAN+rVV10": -0.01}, {"member": "Ni", "rev-vdW-DF2": 2.32, "RPBE": 2.27, "BEEF-vdW": 2.26, "r²SCAN+rVV10": 2.55}, {"member": "Cu", "rev-vdW-DF2": 2.03, "RPBE": 2.01, "BEEF-vdW": 1.98, "r²SCAN+rVV10": 2.18}, {"member": "Zn", "rev-vdW-DF2": 1.35, "RPBE": 1.36, "BEEF-vdW": 1.33, "r²SCAN+rVV10": 1.38}, {"member": "Ge", "rev-vdW-DF2": 2.1, "RPBE": 2.1, "BEEF-vdW": 2.14, "r²SCAN+rVV10": 2.24}, {"member": "As", "rev-vdW-DF2": 2.61, "RPBE": 3.05, "BEEF-vdW": 2.75, "r²SCAN+rVV10": 3.17}, {"member": "Br", "note": "At 0.0 Å the guest lies 1.7 Å off the site, beside or over the vacancy, rather than in it.", "rev-vdW-DF2": 6.9, "RPBE": 7.56, "BEEF-vdW": 7.28, "r²SCAN+rVV10": 8.01}, {"member": "Zr", "BEEF-vdW": 0.7}, {"member": "Nb", "rev-vdW-DF2": 1.6, "RPBE": 1.54, "BEEF-vdW": 1.65, "r²SCAN+rVV10": 1.8}, {"member": "Mo", "rev-vdW-DF2": 3.41, "RPBE": 3.31, "BEEF-vdW": 3.43, "r²SCAN+rVV10": 3.78}, {"member": "Ru", "rev-vdW-DF2": 4.08, "RPBE": 3.96, "BEEF-vdW": 3.97, "r²SCAN+rVV10": 4.42}, {"member": "Rh", "rev-vdW-DF2": 3.38, "RPBE": 3.29, "BEEF-vdW": 3.31, "r²SCAN+rVV10": 3.74}, {"member": "Pd", "rev-vdW-DF2": 3.07, "RPBE": 3.04, "BEEF-vdW": 3.07, "r²SCAN+rVV10": 3.46}, {"member": "Ag", "rev-vdW-DF2": 3.33, "RPBE": 3.39, "BEEF-vdW": 3.4, "r²SCAN+rVV10": 3.7}, {"member": "Sn", "rev-vdW-DF2": 2.85, "RPBE": 2.9, "BEEF-vdW": 2.89, "r²SCAN+rVV10": 3.04}, {"member": "Sb", "rev-vdW-DF2": 2.32, "RPBE": 2.71, "BEEF-vdW": 2.4, "r²SCAN+rVV10": 2.65}, {"member": "I", "note": "At 0.0 Å the guest lies 1.2 Å off the site, beside or over the vacancy, rather than in it. The state at 2.2 Å isn't the lowest that was found. A structure with the guest over 2.4 Å from the site lies 4.38 eV lower, in rev-vdW-DF2 on the structures' mesh, and such structures weren't sought for themselves.", "rev-vdW-DF2": 7.11, "RPBE": 7.68, "BEEF-vdW": 7.37, "r²SCAN+rVV10": 8.24}, {"member": "Hf"}, {"member": "Ta", "rev-vdW-DF2": 1.3, "RPBE": 1.23, "BEEF-vdW": 1.33, "r²SCAN+rVV10": 1.48}, {"member": "W", "rev-vdW-DF2": 3.27, "RPBE": 3.15, "BEEF-vdW": 3.29, "r²SCAN+rVV10": 3.61}, {"member": "Ir", "rev-vdW-DF2": 4.01, "RPBE": 3.88, "BEEF-vdW": 3.92, "r²SCAN+rVV10": 4.41}, {"member": "Pt", "rev-vdW-DF2": 3.43, "RPBE": 3.34, "BEEF-vdW": 3.39, "r²SCAN+rVV10": 3.86}]}, {"quantity": "the energy at the outer site over that at the inner, in eV", "methods_and_checks": ["Plane-wave PAW DFT in VASP 6.6.1, with its usual datasets at 450 eV. rev-vdW-DF2 made the structures, from the proposals of the learned potential PET-MAD. RPBE, BEEF-vdW and r²SCAN+rVV10 are single points on those, with all lengths scaled to each one's own lattice. The face is an ideal one, in a small cell with no other defect, and energies are electronic unless they say otherwise. The outer site is that element's outermost, and the inner one the deepest that was calculated on the same sublattice, each with its depth under the face's outermost atoms. B, C, N, O, P, S, the halogens, Ga, As, In and Sb are counted from their hydrides less H2, H from H2, Mn from its free atom, and the rest from their solids. Our check against measurements, mostly quoted ones, had only lone atoms in pure metals, with no halogen and only two on a lattice site. It added the interstitials' zero-point energies. For the deepest H's energy against the enthalpy of solution in the bulk, in 14 cases (H), rev-vdW-DF2 was off by a mean 0.11 eV (24% of their mean size), and by 21% in the changes between them, which met our mark. The first figure is 42% in RPBE, 52% in BEEF-vdW and 23% in r²SCAN+rVV10. For the face's state against the deepest, beside the enthalpy of segregation, in 15 cases (C, S, Si and H), rev-vdW-DF2 was off by a mean 0.29 eV (23% of their mean size), and by 56% in the changes between them, which missed our mark. The first figure is 25% in RPBE, 25% in BEEF-vdW and 30% in r²SCAN+rVV10. Those on a lattice site were off by 0.70 eV (50%) and 0.75 eV (79%), against measurements that we had marked beforehand as weak."], "members": [{"member": "H", "note": "At 0.0 Å the guest lies 1.6 Å off the site, at the side of the vacancy, whose own cost these energies include. At 4.4 Å the guest lies 1.0 Å off the site, at the side of the vacancy, whose own cost these energies include.", "rev-vdW-DF2": -0.04, "RPBE": -0.13, "BEEF-vdW": -0.21, "r²SCAN+rVV10": -0.04}, {"member": "N", "note": "At 0.0 Å the guest lies 1.5 Å off the site, beside or over the vacancy, rather than in it. At 4.4 Å the guest lies 1.6 Å off the site, beside or over the vacancy, rather than in it. The state at 0.0 Å isn't the lowest that was found. A structure with the guest over 2.4 Å from the site lies 0.13 eV lower, in rev-vdW-DF2 on the structures' mesh, and such structures weren't sought for themselves.", "rev-vdW-DF2": -1.44, "RPBE": -1.61, "BEEF-vdW": -1.66, "r²SCAN+rVV10": -1.65}, {"member": "O", "note": "At 0.0 Å the guest lies 1.7 Å off the site, beside or over the vacancy, rather than in it. At 4.4 Å the guest lies 2.4 Å off the site, beside or over the vacancy, rather than in it. The state at 2.2 Å isn't the lowest that was found. A structure with the guest over 2.4 Å from the site lies 2.72 eV lower, in rev-vdW-DF2 on the structures' mesh, and such structures weren't sought for themselves. The state at 4.4 Å has a whole plane of the film shifted sideways by 0.3 Å, so its energy may depend on the slab's size.", "rev-vdW-DF2": -2.26, "RPBE": -2.44, "BEEF-vdW": -2.52, "r²SCAN+rVV10": -2.55}, {"member": "F", "note": "At 0.0 Å the guest lies 2.3 Å off the site, beside or over the vacancy, rather than in it. The state at 2.2 Å isn't the lowest that was found. A structure with the guest over 2.4 Å from the site lies 3.06 eV lower, in rev-vdW-DF2 on the structures' mesh, and such structures weren't sought for themselves.", "rev-vdW-DF2": -3.25, "RPBE": -3.62, "BEEF-vdW": -3.49, "r²SCAN+rVV10": -3.66}, {"member": "Mg", "rev-vdW-DF2": -0.19, "RPBE": -0.21, "BEEF-vdW": -0.22, "r²SCAN+rVV10": -0.15}, {"member": "Si", "rev-vdW-DF2": -0.55, "RPBE": -0.55, "BEEF-vdW": -0.56}, {"member": "P", "rev-vdW-DF2": -1.7, "RPBE": -1.73, "BEEF-vdW": -1.75, "r²SCAN+rVV10": -2.01}, {"member": "S", "note": "At 0.0 Å the guest lies 1.4 Å off the site, beside or over the vacancy, rather than in it.", "rev-vdW-DF2": -2.81, "RPBE": -3.04, "BEEF-vdW": -3.12, "r²SCAN+rVV10": -3.5}, {"member": "Cl", "note": "At 0.0 Å the guest lies 1.7 Å off the site, beside or over the vacancy, rather than in it.", "rev-vdW-DF2": -4.9, "RPBE": -5.29, "BEEF-vdW": -5.34, "r²SCAN+rVV10": -5.85}, {"member": "Sc", "rev-vdW-DF2": -0.44, "RPBE": -0.56, "BEEF-vdW": -0.5, "r²SCAN+rVV10": -0.62}, {"member": "Ti", "rev-vdW-DF2": 0.1, "RPBE": 0.01, "BEEF-vdW": 0.03, "r²SCAN+rVV10": 0.0}, {"member": "Ni", "rev-vdW-DF2": 0.15, "RPBE": 0.01, "BEEF-vdW": 0.03, "r²SCAN+rVV10": 0.13}, {"member": "Cu", "rev-vdW-DF2": 0.14, "RPBE": 0.01, "BEEF-vdW": 0.01, "r²SCAN+rVV10": 0.16}, {"member": "Zn", "rev-vdW-DF2": -0.21, "RPBE": -0.3, "BEEF-vdW": -0.31, "r²SCAN+rVV10": -0.15}, {"member": "Ge", "rev-vdW-DF2": -1.49, "RPBE": -1.51, "BEEF-vdW": -1.56, "r²SCAN+rVV10": -1.57}, {"member": "As", "rev-vdW-DF2": -2.59, "RPBE": -2.61, "BEEF-vdW": -2.66, "r²SCAN+rVV10": -2.95}, {"member": "Br", "note": "At 0.0 Å the guest lies 1.7 Å off the site, beside or over the vacancy, rather than in it.", "rev-vdW-DF2": -5.35, "RPBE": -5.64, "BEEF-vdW": -5.75, "r²SCAN+rVV10": -6.39}, {"member": "Zr", "rev-vdW-DF2": -0.97, "RPBE": -1.02, "r²SCAN+rVV10": -1.25}, {"member": "Nb", "rev-vdW-DF2": -0.65, "RPBE": -0.7, "BEEF-vdW": -0.68, "r²SCAN+rVV10": -0.9}, {"member": "Mo", "rev-vdW-DF2": -1.01, "RPBE": -1.07, "BEEF-vdW": -1.06, "r²SCAN+rVV10": -1.32}, {"member": "Ru", "RPBE": -0.88, "r²SCAN+rVV10": -0.92}, {"member": "Rh", "rev-vdW-DF2": -0.69, "RPBE": -0.83, "BEEF-vdW": -0.84}, {"member": "Pd", "rev-vdW-DF2": -0.83, "RPBE": -1.0, "BEEF-vdW": -1.0, "r²SCAN+rVV10": -1.01}, {"member": "Ag", "rev-vdW-DF2": -1.13, "RPBE": -1.32, "BEEF-vdW": -1.32, "r²SCAN+rVV10": -1.27}, {"member": "Sn", "rev-vdW-DF2": -2.66, "RPBE": -2.65, "BEEF-vdW": -2.69, "r²SCAN+rVV10": -2.82}, {"member": "Sb", "rev-vdW-DF2": -3.51, "RPBE": -3.45, "BEEF-vdW": -3.5, "r²SCAN+rVV10": -3.8}, {"member": "I", "note": "At 0.0 Å the guest lies 1.2 Å off the site, beside or over the vacancy, rather than in it. The state at 2.2 Å isn't the lowest that was found. A structure with the guest over 2.4 Å from the site lies 4.38 eV lower, in rev-vdW-DF2 on the structures' mesh, and such structures weren't sought for themselves.", "rev-vdW-DF2": -6.09, "RPBE": -6.08, "BEEF-vdW": -6.21, "r²SCAN+rVV10": -7.07}, {"member": "Hf", "RPBE": -0.7, "BEEF-vdW": -0.65}, {"member": "Ta", "rev-vdW-DF2": -0.49, "RPBE": -0.53, "BEEF-vdW": -0.49, "r²SCAN+rVV10": -0.71}, {"member": "W", "rev-vdW-DF2": -0.84, "RPBE": -0.87, "BEEF-vdW": -0.85}, {"member": "Ir", "RPBE": -1.09, "r²SCAN+rVV10": -1.2}, {"member": "Pt", "rev-vdW-DF2": -1.18, "RPBE": -1.3, "BEEF-vdW": -1.32, "r²SCAN+rVV10": -1.42}]}]}